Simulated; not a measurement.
{"formula": "Cu3NbTeSe3", "space_group": "R3m", "property": "infrared spectrum", "method": {"name": "r²SCAN, from the harmonic vibrations at Γ and the Born charges", "program": "dft", "known_error": "In our tests of r²SCAN on 200 measured infrared and Raman lines of 41 crystals, half of the frequencies were within 1.6% and nine in ten within 7%, soft ones worst, but no intensity was compared with a measurement."}, "notes": ["By symmetry, the optical modes are 5A1 + 7E, seen in both Raman and infrared spectra; and 2A2, seen in neither.", "Only a few kinds of bond are examined in naming a mode's motion, so it may also stretch others.", "The lines are at their harmonic, transverse frequencies. Stability away from Γ wasn't calculated. Intensities are areas, averaged over directions and for a mole of the formula as it's written. A relative one has the largest as 100, and is null where symmetry forbids the line. Brackets give the direction of the field that is absorbed. Only the main shares of the kinetic energy are given.", "The values leave out spin–orbit coupling.", "The remaining notes are on the crystal's structure and ground state.", "r²SCAN puts Cu's and Ag's filled d levels too high, so such a compound's gap is typically 0.6 to 1.1 eV too narrow, and can close."], "values": {"infrared_active_lines": 12, "strongest_line_cm-1": 313, "its_intensity_km_per_mol": 139, "total_intensity_km_per_mol": 214, "highest_polar_longitudinal_frequency_cm-1": 317, "lines": [{"frequency_cm-1": 73, "symmetry": "E (⊥ c)", "relative_intensity": 0, "raman_active": true, "kinetic_energy": "Cu 49%, Te 27%, Se 24%"}, {"frequency_cm-1": 76, "symmetry": "A2", "relative_intensity": null, "raman_active": false, "kinetic_energy": "Cu 63%, Se 37%"}, {"frequency_cm-1": 126, "symmetry": "A1 (∥ c)", "relative_intensity": 2, "raman_active": true, "kinetic_energy": "Te 42%, Se 29%, Cu 21%"}, {"frequency_cm-1": 128, "symmetry": "E (⊥ c)", "relative_intensity": 5, "raman_active": true, "kinetic_energy": "Se 40%, Nb 29%, Cu 17%"}, {"frequency_cm-1": 137, "symmetry": "E (⊥ c)", "relative_intensity": 3, "raman_active": true, "kinetic_energy": "Cu 83%"}, {"frequency_cm-1": 139, "symmetry": "A1 (∥ c)", "relative_intensity": 0, "raman_active": true, "kinetic_energy": "Cu 85%"}, {"frequency_cm-1": 154, "symmetry": "E (⊥ c)", "relative_intensity": 0, "raman_active": true, "kinetic_energy": "Se 35%, Te 33%, Cu 30%"}, {"frequency_cm-1": 165, "symmetry": "A2", "relative_intensity": null, "raman_active": false, "kinetic_energy": "Se 63%, Cu 37%", "motion": "stretches Cu–Se"}, {"frequency_cm-1": 170, "symmetry": "E (⊥ c)", "relative_intensity": 0, "raman_active": true, "kinetic_energy": "Se 69%, Cu 29%", "motion": "stretches Cu–Se"}, {"frequency_cm-1": 177, "symmetry": "E (⊥ c)", "relative_intensity": 5, "raman_active": true, "kinetic_energy": "Cu 57%, Se 42%", "motion": "stretches Cu–Se"}, {"frequency_cm-1": 186, "symmetry": "A1 (∥ c)", "relative_intensity": 2, "raman_active": true, "kinetic_energy": "Cu 57%, Se 42%", "motion": "stretches Cu–Se"}, {"frequency_cm-1": 222, "symmetry": "A1 (∥ c)", "relative_intensity": 0, "raman_active": true, "kinetic_energy": "Se 62%, Te 27%"}, {"frequency_cm-1": 291, "symmetry": "A1 (∥ c)", "relative_intensity": 36, "raman_active": true, "kinetic_energy": "Nb 56%, Se 29%"}, {"frequency_cm-1": 313, "symmetry": "E (⊥ c)", "relative_intensity": 100, "raman_active": true, "kinetic_energy": "Nb 54%, Se 41%", "motion": "stretches Nb–Se"}]}, "structure": {"cell": {"a": 8.19, "c": 9.767}, "sites": [["Cu", "9b", 0.165, 0.835, 0], ["Nb", "3a", 0, 0, 0.1674], ["Te", "3a", 0, 0, 0.4388], ["Se", "9b", 0.1711, 0.8289, 0.7498]], "relaxed_in": "r²SCAN", "starting_structure": "a calculated one from the Open Quantum Materials Database"}, "ground_state": {"method": "r²SCAN", "program": "dft", "energy_above_hull_meV_per_atom": 0, "magnetic_order": "none"}, "notes_on_the_results": {"notes": ["The Born charges, as means over directions and each element's atoms, are 0.28 for Cu, 1.55 for Nb, −0.33 for Te and −0.69 for Se. A line's dipole needn't follow from the mean Born charges, since their principal values run from −1.30 to 0.16 for Te and from −1.73 to −0.13 for Se."]}, "run_times": {"this_property": ["r²SCAN DFPT Γ-point phonons, permittivity and Born charges with their ground state (8 atoms, 108 k-points, further k-points of its own for the field's response): 40 s on 16 vCPUs (AMD EPYC)."]}}